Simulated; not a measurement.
{"material": "amorphous Zr₀.₉Ta₀.₁O₂.₀₅ on Si", "family": "amorphous insulators on silicon, germanium and other cubic channels", "design": {"channel": "Si", "host": "Zr", "guest": "Ta", "share": 0.1, "nitrogen": 0}, "what": "one periodic stack of amorphous Zr₀.₉Ta₀.₁O₂.₀₅ and Si(001), with two interfaces", "formula": "Ta4Zr32O90Si88", "method": "A stack is periodic, with two abrupt interfaces on Si(001), and has no native oxide, interlayer, hydrogen or fixed charge. The insulator has just enough extra anions to take the electrons of the faces' cut bonds. The insulator was melted and quenched between the faces by the learned potential PET-MAD, with every mass set to 25 u, under restraints that keep the channel whole, its back bonds free of anions, the anions apart and the film unpolarised. Then r²SCAN relaxed it for up to about eight steps at one k-point, with the channel's inner planes held, and lined up the two sides by the potentials at their atoms. The insulator's edges are medians over 6 cells of the glass alone, which PET-MAD quenched and r²SCAN relaxed. They are from PBE0 with 1/ε∞ of exact exchange, in one snapshot of PET-MAD's zero-point and 300 K vibrations. The channel's edges are HSE06's at r²SCAN's lattice, with the valence edge raised as spin–orbit coupling raises r²SCAN's. The code is our DFT code, but for the channel's lattice and spin–orbit shift and the glass's ε∞, which are VASP's.", "check_against_measurements": {"summary": "This method failed its check, against internal photoemission from one group on 12 channels and photoemission from seven groups on silicon. Between channels, a change in the insulator's conduction edge over the channel's valence edge was 0.68 eV off (root mean square), where 0.5 was allowed and predicting no change gives 0.70. A change of insulator was 0.69 eV off for electrons, against 0.64, and 0.87 for holes, against 0.92. Without silica, both were about twice as far off as predicting no change. Against internal photoemission, the conduction edges of insulators other than silica lay 0.5 eV too low on silicon, on average, and 0.5 eV too high on germanium. Barriers for holes were 0.7 eV too high on average, and Al₂O₃'s and HfO₂'s on silicon 0.9 to 2.3 eV too high. Nine of the alloy channels weren't compared, SiGe among them. The channel's gap, which the barrier for electrons subtracts, is unchecked, as are the density, the permittivity and the bonds.", "properties": {}}, "caveats": ["The potential feels no long-range field, and it sets where the ions near the interface end up, and so the interface's dipole. Melting eight pairs again in r²SCAN moved their mean barriers by up to 0.7 eV, and the standard errors leave that out.", "A stack has a gap if r²SCAN gives it over 0.3 eV at its one k-point. The others are averaged in, and the mean is unsound if they are the majority.", "By our own rule, a cell is partly crystallised if its cations' strongest Bragg peak is over half a perfect crystal's. Glassy ones have 0.15 to 0.4 of it, and some lie between.", "The hybrid's gaps of these glasses can miss those of real films by about 2 eV either way. Silica's is 9.9 eV against a measured 8.9 (Afanas'ev and Stesmans, 2000)."], "why_null": "On silicon, melts by this potential put the conduction edges of Al₂O₃, AlN and ZrO₂ 0.9 to 1.7 eV below those from internal photoemission, so such melts' barriers are left null where the cations are mostly Al or mostly Zr.", "against_photoemission": "This very pair wasn't compared. In the check's ZrO₂ on Si, the insulator's conduction edge over the channel's valence edge is 0.57 eV below the median of 3 series of measurements (whose values span 1.0 eV), and the barrier for holes is 0.30 eV above the median of 3 series of measurements (whose values span 0.6 eV). This design may miss by another amount.", "this_stack": {"electron_barrier_ev": null, "hole_barrier_ev": null, "r2scan_gap_at_one_k_point_ev": 1.255}, "mean_of_all_stacks": {"electron_barrier_ev": null, "hole_barrier_ev": null, "percent_with_a_gap": 100.0}, "partly_crystallised": false, "strongest_bragg_peak_of_the_cations": 0.269, "mean_atom_of_the_channel_faces": {"bonds_to_insulator_anions": 2.0, "bonds_to_insulator_cations": 0.0, "bonds_along_the_face": 0.0, "share_with_under_four_bonds": 0.0}, "largest_force_left_ev_angstrom": 0.107, "quench_ps": 13.8, "structure_from_learned_potential": {"lattice_angstrom": [[10.88, 0.0, 0.0], [0.0, 10.88, 0.0], [0.0, 0.0, 30.024]], "sites_fractional": [["Si", 0.985, 0.9939, 0.4463], ["Si", 0.2705, 0.2823, 0.4637], ["Si", 0.0223, 0.4993, 0.4554], ["Si", 0.2198, 0.7171, 0.4545], ["Si", 0.5158, 0.0143, 0.4444], ["Si", 0.7305, 0.2138, 0.4526], ["Si", 0.4883, 0.4832, 0.4572], ["Si", 0.7841, 0.7869, 0.4595], ["Si", 0.1364, 0.3745, 0.4086], ["Si", 0.368, 0.1351, 0.4108], ["Si", 0.1252, 0.8689, 0.4083], ["Si", 0.3756, 0.6208, 0.4109], ["Si", 0.6275, 0.3729, 0.4116], ["Si", 0.8697, 0.1229, 0.4022], ["Si", 0.6372, 0.8735, 0.407], ["Si", 0.8777, 0.6247, 0.4147], ["Si", 0.0031, 0.2536, 0.3631], ["Si", 0.2507, 0.0007, 0.3644], ["Si", 0.9972, 0.7458, 0.3637], ["Si", 0.2539, 0.5012, 0.3622], ["Si", 0.4993, 0.2524, 0.3639], ["Si", 0.7485, 0.9977, 0.3589], ["Si", 0.5004, 0.7494, 0.3647], ["Si", 0.7521, 0.5014, 0.3661], ["Si", 0.125, 0.125, 0.3171], ["Si", 0.375, 0.375, 0.3171], ["Si", 0.125, 0.625, 0.3171], ["Si", 0.375, 0.875, 0.3171], ["Si", 0.625, 0.125, 0.3171], ["Si", 0.875, 0.375, 0.3171], ["Si", 0.625, 0.625, 0.3171], ["Si", 0.875, 0.875, 0.3171], ["Si", 0.0, 0.0, 0.2718], ["Si", 0.25, 0.25, 0.2718], ["Si", 0.0, 0.5, 0.2718], ["Si", 0.25, 0.75, 0.2718], ["Si", 0.5, 0.0, 0.2718], ["Si", 0.75, 0.25, 0.2718], ["Si", 0.5, 0.5, 0.2718], ["Si", 0.75, 0.75, 0.2718], ["Si", 0.125, 0.375, 0.2265], ["Si", 0.375, 0.125, 0.2265], ["Si", 0.125, 0.875, 0.2265], ["Si", 0.375, 0.625, 0.2265], ["Si", 0.625, 0.375, 0.2265], ["Si", 0.875, 0.125, 0.2265], ["Si", 0.625, 0.875, 0.2265], ["Si", 0.875, 0.625, 0.2265], ["Si", 0.0, 0.25, 0.1812], ["Si", 0.25, 0.0, 0.1812], ["Si", 0.0, 0.75, 0.1812], ["Si", 0.25, 0.5, 0.1812], ["Si", 0.5, 0.25, 0.1812], ["Si", 0.75, 0.0, 0.1812], ["Si", 0.5, 0.75, 0.1812], ["Si", 0.75, 0.5, 0.1812], ["Si", 0.125, 0.125, 0.1359], ["Si", 0.375, 0.375, 0.1359], ["Si", 0.125, 0.625, 0.1359], ["Si", 0.375, 0.875, 0.1359], ["Si", 0.625, 0.125, 0.1359], ["Si", 0.875, 0.375, 0.1359], ["Si", 0.625, 0.625, 0.1359], ["Si", 0.875, 0.875, 0.1359], ["Si", 0.9973, 0.0, 0.09], ["Si", 0.2528, 0.2467, 0.0929], ["Si", 0.0015, 0.499, 0.0897], ["Si", 0.2515, 0.7479, 0.0871], ["Si", 0.5049, 0.9954, 0.0899], ["Si", 0.7525, 0.2471, 0.0885], ["Si", 0.4944, 0.5082, 0.0893], ["Si", 0.7531, 0.7468, 0.0904], ["Si", 0.1305, 0.3692, 0.0477], ["Si", 0.3747, 0.1203, 0.0481], ["Si", 0.1238, 0.8781, 0.0444], ["Si", 0.3703, 0.6239, 0.0359], ["Si", 0.6275, 0.384, 0.0481], ["Si", 0.8707, 0.1136, 0.0404], ["Si", 0.6307, 0.8699, 0.0436], ["Si", 0.8777, 0.6232, 0.0437], ["Si", 0.0244, 0.2261, 0.0044], ["Si", 0.2314, 0.0229, 0.0002], ["Si", 0.9929, 0.7604, 0.9989], ["Si", 0.2715, 0.4525, 0.9949], ["Si", 0.4886, 0.2656, 0.0094], ["Si", 0.7746, 0.9566, 0.9923], ["Si", 0.5255, 0.7374, 0.9944], ["Si", 0.7275, 0.5226, 0.9988], ["Zr", 0.3745, 0.9042, 0.5364], ["O", 0.2429, 0.8036, 0.5863], ["Zr", 0.4044, 0.318, 0.8357], ["O", 0.2812, 0.6903, 0.7685], ["O", 0.5473, 0.5675, 0.6028], ["O", 0.4931, 0.783, 0.5633], ["Zr", 0.3264, 0.1953, 0.5747], ["Zr", 0.0961, 0.2402, 0.6738], ["O", 0.7397, 0.9754, 0.6371], ["O", 0.2845, 0.9659, 0.9542], ["O", 0.7488, 0.4653, 0.842], ["O", 0.3844, 0.3806, 0.4718], ["O", 0.9991, 0.8196, 0.7232], ["O", 0.7432, 0.0856, 0.7136], ["O", 0.5194, 0.0035, 0.8844], ["Zr", 0.6158, 0.147, 0.9138], ["O", 0.1921, 0.5552, 0.8376], ["O", 0.2591, 0.7691, 0.5034], ["Zr", 0.4109, 0.6987, 0.6161], ["O", 0.3944, 0.8712, 0.6531], ["O", 0.9761, 0.67, 0.8799], ["Zr", 0.1376, 0.596, 0.9054], ["O", 0.7404, 0.7335, 0.604], ["O", 0.8496, 0.9474, 0.8714], ["O", 0.8397, 0.7383, 0.7956], ["O", 0.0386, 0.3034, 0.7465], ["O", 0.6596, 0.2128, 0.6111], ["Zr", 0.8208, 0.8982, 0.5808], ["O", 0.7417, 0.7549, 0.5099], ["Zr", 0.6137, 0.0994, 0.6641], ["O", 0.2768, 0.6441, 0.6671], ["Ta", 0.9094, 0.8002, 0.8464], ["O", 0.6264, 0.6286, 0.9851], ["O", 0.7378, 0.8104, 0.7063], ["O", 0.0373, 0.0967, 0.4797], ["Zr", 0.1416, 0.6688, 0.5542], ["O", 0.5233, 0.6838, 0.68], ["O", 0.5078, 0.8042, 0.9451], ["Zr", 0.8752, 0.1937, 0.742], ["O", 0.5564, 0.5485, 0.4987], ["O", 0.9182, 0.3271, 0.672], ["O", 0.007, 0.4527, 0.8922], ["Zr", 0.5524, 0.3791, 0.6278], ["O", 0.2968, 0.5718, 0.583], ["O", 0.757, 0.7099, 0.8841], ["O", 0.2381, 0.0309, 0.5548], ["O", 0.6543, 0.8968, 0.8198], ["O", 0.7974, 0.3596, 0.7537], ["O", 0.0393, 0.108, 0.8954], ["O", 0.0687, 0.5355, 0.5959], ["O", 0.9966, 0.2744, 0.8388], ["Zr", 0.7059, 0.6434, 0.664], ["O", 0.5034, 0.257, 0.8851], ["O", 0.9841, 0.3985, 0.4926], ["O", 0.0339, 0.5496, 0.7667], ["O", 0.4367, 0.1454, 0.796], ["Zr", 0.6637, 0.4723, 0.7836], ["O", 0.7053, 0.9789, 0.9437], ["Ta", 0.9096, 0.1223, 0.855], ["O", 0.7421, 0.5826, 0.7342], ["Zr", 0.3575, 0.876, 0.9029], ["Zr", 0.0974, 0.9468, 0.5892], ["O", 0.8937, 0.0809, 0.7939], ["O", 0.1688, 0.0591, 0.6412], ["O", 0.1373, 0.1351, 0.9855], ["O", 0.0694, 0.6901, 0.9602], ["O", 0.4877, 0.776, 0.8595], ["Zr", 0.3723, 0.6429, 0.8309], ["O", 0.2619, 0.188, 0.7048], ["O", 0.7859, 0.2297, 0.5044], ["O", 0.7127, 0.4585, 0.6479], ["O", 0.0093, 0.7921, 0.5576], ["O", 0.8878, 0.8944, 0.468], ["O", 0.2147, 0.2552, 0.5136], ["O", 0.118, 0.6092, 0.4788], ["O", 0.885, 0.8566, 0.9801], ["O", 0.0619, 0.8319, 0.8206], ["O", 0.2286, 0.3113, 0.8596], ["O", 0.7745, 0.4756, 0.9503], ["O", 0.2065, 0.3033, 0.617], ["Zr", 0.4236, 0.2432, 0.7353], ["O", 0.5581, 0.2749, 0.6879], ["Zr", 0.0919, 0.7299, 0.7658], ["O", 0.9591, 0.8902, 0.6333], ["O", 0.4418, 0.4916, 0.8506], ["Zr", 0.1268, 0.3925, 0.8018], ["Zr", 0.6654, 0.7672, 0.7665], ["O", 0.7819, 0.5024, 0.5618], ["Zr", 0.9224, 0.4737, 0.7172], ["O", 0.4423, 0.9175, 0.4755], ["Ta", 0.2297, 0.4828, 0.6365], ["Zr", 0.9813, 0.2289, 0.524], ["Zr", 0.8778, 0.9344, 0.6891], ["Zr", 0.6236, 0.1616, 0.5464], ["O", 0.1193, 0.4401, 0.6825], ["O", 0.4682, 0.0661, 0.7111], ["O", 0.2818, 0.7096, 0.8937], ["O", 0.8986, 0.5843, 0.6644], ["Zr", 0.4703, 0.9683, 0.8118], ["O", 0.4172, 0.1129, 0.6292], ["O", 0.7014, 0.0041, 0.5497], ["O", 0.2068, 0.4566, 0.9449], ["O", 0.3141, 0.9347, 0.8423], ["O", 0.9593, 0.0425, 0.5628], ["O", 0.612, 0.1208, 0.4684], ["O", 0.5534, 0.6285, 0.7875], ["Ta", 0.3161, 0.0223, 0.676], ["Zr", 0.8943, 0.4486, 0.6112], ["O", 0.386, 0.3566, 0.9861], ["O", 0.3868, 0.4242, 0.6549], ["Zr", 0.6443, 0.8511, 0.8899], ["O", 0.5756, 0.1926, 0.9745], ["O", 0.7736, 0.1931, 0.8822], ["Zr", 0.6543, 0.6267, 0.5495], ["O", 0.5271, 0.3552, 0.7782], ["O", 0.2876, 0.3503, 0.7754], ["O", 0.478, 0.3057, 0.5683], ["O", 0.9832, 0.0974, 0.6979], ["O", 0.2563, 0.9087, 0.7201], ["Zr", 0.3733, 0.7612, 0.714], ["O", 0.9807, 0.2936, 0.9596], ["Zr", 0.0887, 0.2878, 0.9048], ["O", 0.4599, 0.0791, 0.5414], ["O", 0.9625, 0.2943, 0.5837], ["O", 0.4916, 0.8521, 0.7581], ["Zr", 0.8348, 0.5328, 0.8921]]}, "structure_after_r2scan": {"lattice_angstrom": [[10.88, 0.0, 0.0], [0.0, 10.88, 0.0], [0.0, 0.0, 30.024]], "sites_fractional": [["Si", 0.9812, 0.9992, 0.4477], ["Si", 0.2771, 0.2844, 0.4604], ["Si", 0.0183, 0.4972, 0.4556], ["Si", 0.2151, 0.7177, 0.4544], ["Si", 0.5094, 0.0122, 0.4435], ["Si", 0.7201, 0.2152, 0.4506], ["Si", 0.4896, 0.4875, 0.4539], ["Si", 0.7815, 0.7908, 0.4609], ["Si", 0.1347, 0.3754, 0.4088], ["Si", 0.3665, 0.1346, 0.4091], ["Si", 0.1218, 0.8724, 0.4096], ["Si", 0.3722, 0.6245, 0.4104], ["Si", 0.6259, 0.3752, 0.4092], ["Si", 0.8668, 0.1244, 0.4025], ["Si", 0.6357, 0.8734, 0.4079], ["Si", 0.8742, 0.626, 0.4164], ["Si", 0.0025, 0.2536, 0.363], ["Si", 0.2487, 0.9997, 0.3639], ["Si", 0.9961, 0.7465, 0.3644], ["Si", 0.2526, 0.5011, 0.362], ["Si", 0.4988, 0.2514, 0.3627], ["Si", 0.7472, 0.9968, 0.3591], ["Si", 0.5002, 0.7503, 0.3643], ["Si", 0.7531, 0.503, 0.3652], ["Si", 0.125, 0.125, 0.3171], ["Si", 0.375, 0.375, 0.3171], ["Si", 0.125, 0.625, 0.3171], ["Si", 0.375, 0.875, 0.3171], ["Si", 0.625, 0.125, 0.3171], ["Si", 0.875, 0.375, 0.3171], ["Si", 0.625, 0.625, 0.3171], ["Si", 0.875, 0.875, 0.3171], ["Si", 0.0, 0.0, 0.2718], ["Si", 0.25, 0.25, 0.2718], ["Si", 0.0, 0.5, 0.2718], ["Si", 0.25, 0.75, 0.2718], ["Si", 0.5, 0.0, 0.2718], ["Si", 0.75, 0.25, 0.2718], ["Si", 0.5, 0.5, 0.2718], ["Si", 0.75, 0.75, 0.2718], ["Si", 0.125, 0.375, 0.2265], ["Si", 0.375, 0.125, 0.2265], ["Si", 0.125, 0.875, 0.2265], ["Si", 0.375, 0.625, 0.2265], ["Si", 0.625, 0.375, 0.2265], ["Si", 0.875, 0.125, 0.2265], ["Si", 0.625, 0.875, 0.2265], ["Si", 0.875, 0.625, 0.2265], ["Si", 0.0, 0.25, 0.1812], ["Si", 0.25, 0.0, 0.1812], ["Si", 0.0, 0.75, 0.1812], ["Si", 0.25, 0.5, 0.1812], ["Si", 0.5, 0.25, 0.1812], ["Si", 0.75, 0.0, 0.1812], ["Si", 0.5, 0.75, 0.1812], ["Si", 0.75, 0.5, 0.1812], ["Si", 0.125, 0.125, 0.1359], ["Si", 0.375, 0.375, 0.1359], ["Si", 0.125, 0.625, 0.1359], ["Si", 0.375, 0.875, 0.1359], ["Si", 0.625, 0.125, 0.1359], ["Si", 0.875, 0.375, 0.1359], ["Si", 0.625, 0.625, 0.1359], ["Si", 0.875, 0.875, 0.1359], ["Si", 0.9961, 0.0008, 0.0899], ["Si", 0.2523, 0.2473, 0.0929], ["Si", 0.0014, 0.4992, 0.0899], ["Si", 0.2513, 0.7476, 0.0877], ["Si", 0.5045, 0.9963, 0.0903], ["Si", 0.7522, 0.2475, 0.0886], ["Si", 0.4956, 0.5075, 0.0892], ["Si", 0.7523, 0.7476, 0.0903], ["Si", 0.1293, 0.37, 0.0475], ["Si", 0.3754, 0.1208, 0.0482], ["Si", 0.1232, 0.8768, 0.0454], ["Si", 0.3698, 0.6245, 0.0362], ["Si", 0.6287, 0.384, 0.0473], ["Si", 0.8694, 0.116, 0.0397], ["Si", 0.6296, 0.8726, 0.0435], ["Si", 0.8773, 0.6232, 0.0438], ["Si", 0.0257, 0.226, 0.0041], ["Si", 0.2309, 0.0212, 0.0023], ["Si", 0.9899, 0.7632, 0.9999], ["Si", 0.2712, 0.454, 0.9961], ["Si", 0.487, 0.2672, 0.0094], ["Si", 0.7733, 0.9587, 0.9924], ["Si", 0.5258, 0.7378, 0.9956], ["Si", 0.7281, 0.5247, 0.9986], ["Zr", 0.3609, 0.9093, 0.5359], ["O", 0.2293, 0.8073, 0.587], ["Zr", 0.4041, 0.321, 0.8333], ["O", 0.2866, 0.6897, 0.7696], ["O", 0.5276, 0.565, 0.5956], ["O", 0.4796, 0.7955, 0.5654], ["Zr", 0.3084, 0.2008, 0.5707], ["Zr", 0.0855, 0.2439, 0.6728], ["O", 0.7183, 0.9766, 0.6342], ["O", 0.2837, 0.9631, 0.9561], ["O", 0.7415, 0.4866, 0.8411], ["O", 0.3895, 0.3829, 0.4695], ["O", 0.9736, 0.8356, 0.7194], ["O", 0.7269, 0.0963, 0.7095], ["O", 0.5151, 0.0063, 0.8859], ["Zr", 0.6166, 0.1506, 0.9128], ["O", 0.1983, 0.553, 0.8396], ["O", 0.2517, 0.77, 0.5038], ["Zr", 0.402, 0.7011, 0.6152], ["O", 0.3902, 0.8655, 0.6573], ["O", 0.9842, 0.6773, 0.8755], ["Zr", 0.1371, 0.6023, 0.9068], ["O", 0.7281, 0.7331, 0.6037], ["O", 0.8648, 0.9583, 0.8663], ["O", 0.8273, 0.7467, 0.7973], ["O", 0.0251, 0.3191, 0.7468], ["O", 0.6438, 0.2149, 0.6093], ["Zr", 0.8014, 0.8985, 0.5772], ["O", 0.7384, 0.7636, 0.5125], ["Zr", 0.5926, 0.0989, 0.6604], ["O", 0.2674, 0.6416, 0.6682], ["Ta", 0.9192, 0.8083, 0.8428], ["O", 0.6263, 0.6298, 0.9852], ["O", 0.7219, 0.8226, 0.7054], ["O", 0.0296, 0.1041, 0.4819], ["Zr", 0.1318, 0.6703, 0.5533], ["O", 0.5174, 0.6733, 0.6761], ["O", 0.5074, 0.8039, 0.9458], ["Zr", 0.8544, 0.2128, 0.7366], ["O", 0.56, 0.5521, 0.4953], ["O", 0.9013, 0.3354, 0.6744], ["O", 0.0047, 0.4623, 0.8943], ["Zr", 0.5405, 0.3847, 0.6262], ["O", 0.2838, 0.5758, 0.5828], ["O", 0.7662, 0.7237, 0.8864], ["O", 0.2202, 0.0343, 0.5542], ["O", 0.6485, 0.9085, 0.8209], ["O", 0.7881, 0.378, 0.7552], ["O", 0.0438, 0.1195, 0.8908], ["O", 0.0583, 0.5379, 0.5963], ["O", 0.9963, 0.2919, 0.8381], ["Zr", 0.7063, 0.6523, 0.6661], ["O", 0.5082, 0.2582, 0.8807], ["O", 0.9795, 0.3985, 0.4939], ["O", 0.0448, 0.5716, 0.7619], ["O", 0.4267, 0.1498, 0.7947], ["Zr", 0.6481, 0.4834, 0.7842], ["O", 0.707, 0.9818, 0.9428], ["Ta", 0.9091, 0.1353, 0.8518], ["O", 0.7363, 0.5958, 0.735], ["Zr", 0.3584, 0.8783, 0.9047], ["Zr", 0.0799, 0.9474, 0.5874], ["O", 0.8812, 0.1079, 0.7903], ["O", 0.1536, 0.0495, 0.6419], ["O", 0.1361, 0.1311, 0.9872], ["O", 0.0639, 0.6951, 0.9598], ["O", 0.4885, 0.7769, 0.8594], ["Zr", 0.3678, 0.6461, 0.8307], ["O", 0.2442, 0.1822, 0.7043], ["O", 0.7686, 0.2373, 0.5035], ["O", 0.6991, 0.4692, 0.6462], ["O", 0.9995, 0.7938, 0.5556], ["O", 0.8842, 0.8993, 0.4697], ["O", 0.2292, 0.2558, 0.5111], ["O", 0.1146, 0.6087, 0.4784], ["O", 0.8835, 0.8592, 0.9807], ["O", 0.0628, 0.842, 0.811], ["O", 0.2317, 0.3163, 0.8582], ["O", 0.7756, 0.4818, 0.9494], ["O", 0.1976, 0.3035, 0.6166], ["Zr", 0.4105, 0.2456, 0.7332], ["O", 0.5403, 0.2742, 0.6843], ["Zr", 0.1037, 0.7627, 0.7532], ["O", 0.938, 0.8955, 0.6299], ["O", 0.457, 0.4955, 0.8424], ["Zr", 0.1252, 0.4044, 0.7997], ["Zr", 0.6622, 0.779, 0.7667], ["O", 0.7762, 0.4991, 0.5615], ["Zr", 0.9205, 0.4874, 0.7202], ["O", 0.4359, 0.9186, 0.4759], ["Ta", 0.2189, 0.4883, 0.6364], ["Zr", 0.9532, 0.2284, 0.5249], ["Zr", 0.8589, 0.9501, 0.6853], ["Zr", 0.605, 0.1671, 0.5439], ["O", 0.1054, 0.4407, 0.6806], ["O", 0.4492, 0.0678, 0.71], ["O", 0.2826, 0.7126, 0.8944], ["O", 0.8922, 0.5889, 0.6647], ["Zr", 0.4657, 0.9758, 0.8129], ["O", 0.3978, 0.0967, 0.6278], ["O", 0.6831, 0.0102, 0.5482], ["O", 0.2075, 0.4628, 0.946], ["O", 0.3124, 0.9353, 0.8435], ["O", 0.9394, 0.045, 0.561], ["O", 0.6023, 0.1228, 0.467], ["O", 0.5385, 0.6424, 0.7793], ["Ta", 0.3016, 0.0162, 0.675], ["Zr", 0.8849, 0.4503, 0.613], ["O", 0.3841, 0.3574, 0.986], ["O", 0.3757, 0.4268, 0.6541], ["Zr", 0.6417, 0.8525, 0.89], ["O", 0.5703, 0.1967, 0.9725], ["O", 0.7749, 0.1993, 0.8816], ["Zr", 0.65, 0.623, 0.5487], ["O", 0.5243, 0.3538, 0.7739], ["O", 0.282, 0.3546, 0.7728], ["O", 0.463, 0.3074, 0.5684], ["O", 0.9681, 0.1084, 0.6955], ["O", 0.2358, 0.8842, 0.7191], ["Zr", 0.3841, 0.752, 0.7165], ["O", 0.9855, 0.2928, 0.9587], ["Zr", 0.0895, 0.2964, 0.903], ["O", 0.4425, 0.0849, 0.5393], ["O", 0.9531, 0.2939, 0.5858], ["O", 0.4872, 0.8666, 0.7574], ["Zr", 0.835, 0.5445, 0.8916]]}, "definitions": "The barrier for holes is the channel's valence edge less the insulator's, and that for electrons is the insulator's conduction edge less the channel's. By our own rule, the glass's valence edge passes over one filled level for every 20 anions, which in oxides usually puts it 0.2 to 0.7 eV under the highest, and with nitrogen can put it further. Its conduction edge passes over up to as many empty levels that are spread over fewer than ten atoms.", "run_times": ["r²SCAN and HSE06 on the channel's crystal in our DFT code (8 atoms): 26 s on 16 vCPUs (Intel Xeon).", "melt, quench and vibrations of the glass with PET-MAD, 6 runs (107 atoms): 2,308 to 2,404 s each on 4 vCPUs (AMD EPYC).", "r²SCAN relaxation of the glass in our DFT code, 6 runs (107 atoms): 113 to 614 s each on 16 vCPUs (AMD EPYC, Intel Xeon).", "levels of the glass in our DFT code, once with HSE06 and twice with dielectric-dependent PBE0, 6 runs (107 atoms): 336 to 632 s each on 16 vCPUs (AMD EPYC, Intel Xeon).", "melt and quench of the insulator on the channel with PET-MAD, 10 runs (214 atoms): 553 to 1,282 s each on 16 vCPUs (AMD EPYC, Intel Xeon).", "r²SCAN relaxation of the stack in our DFT code, 10 runs (214 atoms): 84 to 175 s each on 16 vCPUs (AMD EPYC, Intel Xeon)."]}